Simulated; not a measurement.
{"formula": "La2RhGe", "space_group": "P2_1/m", "property": "orbital make-up of the electronic states", "method": {"name": "r²SCAN, with Löwdin's projections of the states", "program": "our DFT code", "known_error": "In our tests on 61 crystals, our DFT code and VASP agreed within 0.05 eV on a centre and 1 point on a share nine times in ten, but another choice of orbitals often changes a share by 10 to 60% of itself, and typically moves a centre by 0.1 eV, or by 0.3 for an early metal's d and 0.7 for a metal's p."}, "notes": ["Our DFT code projects the states on free atoms' orbitals, made orthogonal by Löwdin's method, and our own script averages over energy, so counts and shares are approximate.", "A shell's centre is the mean energy of the middle 80% of its filled states, over all its element's atoms, and its marks are the means around their 10% and 90% points. Its count includes its share of the bonds, so a formally empty shell has one too.", "Energies are from the Fermi level, and states are counted down to −12 eV, or −17 for La 5d, Ge 4s and Ge 4p. A shell may have gaps between its marks, so its centre is a mean and needn't be a level. Weight in a distant band can pull a mark far out, and the centre too.", "Densities of states are of both spins, and are converged to about 5%, except beside narrow peaks and in dips. Those at the Fermi level are averaged over about 0.1 eV, so beside a steep edge they take in its tail.", "The rest of the states lies in shells that aren't named, such as most elements' outer s, or in no orbital, as between the atoms. Most metals' empty p shells aren't projected on, so their neighbours' counts and shares take in part of that weight.", "The d shell of La is wide enough to take in part of the neighbours' states, so its weight in the filled states and at the Fermi level can be too high.", "The f shell of La is empty in the free atom, so its count is mixed in from other states, and its weight in the filled states and at the Fermi level depends much on the projection."], "caution": "The crystal's structure or ground state is in some doubt; see the notes after the results.", "values": {"filled_shells": {"La 5d": {"electrons_per_atom": 2.1, "centre_eV": -1.94, "lower_mark_eV": -5.3, "upper_mark_eV": -0.3}, "La 4f": {"electrons_per_atom": 0.2, "centre_eV": -1.57, "lower_mark_eV": -3.5, "upper_mark_eV": -0.2}, "Rh 4d": {"electrons_per_atom": 8.3, "centre_eV": -2.36, "lower_mark_eV": -3.2, "upper_mark_eV": -1.2}, "Ge 4s": {"electrons_per_atom": 1.4, "centre_eV": -8.29, "lower_mark_eV": -8.5, "upper_mark_eV": -5.7}, "Ge 4p": {"electrons_per_atom": 2.9, "centre_eV": -2.07, "lower_mark_eV": -3.5, "upper_mark_eV": -0.4}}, "states_at_the_fermi_level_per_eV_per_atom": 0.59, "mean_states_per_eV_per_atom_in_ranges_from_the_fermi_level": {"−1.5 to 0 eV": 0.77, "−0.3 to 0 eV": 0.8, "0 to 0.3 eV": 0.61, "0 to 1.5 eV": 0.92}, "shares_at_the_fermi_level_percent": {"La 5d": 51, "Ge 4p": 17, "Rh 4d": 12, "La 4f": 6, "Ge 4s": 1, "the rest": 14}, "states_at_the_fermi_level_per_eV_per_atom_of_its_element": {"La 5d": 0.6, "La 4f": 0.065, "Rh 4d": 0.27, "Ge 4s": 0.023, "Ge 4p": 0.4}}, "structure": {"cell": {"a": 6.009, "b": 4.593, "c": 8.185, "beta": 110.68}, "sites": [["La", "2e", 0.1864, 0.25, 0.4231], ["La", "2e", 0.7109, 0.25, 0.9412], ["Rh", "2e", 0.2045, 0.25, 0.7726], ["Ge", "2e", 0.6257, 0.25, 0.2938]], "relaxed_in": "r²SCAN", "starting_structure": "a calculated one from the Alexandria database"}, "ground_state": {"method": "r²SCAN", "program": "our DFT code", "energy_above_hull_meV_per_atom": 80, "magnetic_order": "none"}, "notes_on_the_results": {"notes": ["Within 1.5 eV of the Fermi level the density of states, per eV and atom and averaged over about 0.1 eV, is highest (1.28) at +1.20 eV. Within 1.5 eV of the Fermi level it is lowest (0.45) at +0.35 eV.", "The remaining notes are on the crystal's structure and ground state.", "The crystal's relaxation moved far from the starting structure."]}, "run_times": {"this_property": ["Our DFT code, r²SCAN single point with density of states (8 atoms, 280 k-points, 1,512-point k-mesh for the density of states): 76 s on 16 vCPUs (Intel Xeon)."]}}